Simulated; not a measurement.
{"formula": "PrAgSn", "space_group": "P6_3mc", "property": "vacancy", "of": {"defect": "Pr vacancy", "charge": 0}, "method": {"name": "r²SCAN supercell, relaxed in a fixed cell", "program": "our DFT code", "known_error": "In 25 pure metals the vacancy's energy was 0.3 eV from the measured one on average and up to 1.1 eV off; no alloy or metallic compound was checked, and of magnetic compounds only two oxides, whose O vacancies were 0.3 and 0.9 eV too high."}, "notes": ["The values leave out spin–orbit coupling.", "The remaining notes are on the crystal's structure and ground state.", "Pr is calculated as trivalent, with its 4f electrons held in the core, so their moment and levels are left out. Its PAW file is pslibrary's, regenerated with an added f projector that was set by agreement with VASP.", "The ground state's values with spin–orbit coupling are our DFT code's without it, plus the changes that VASP finds in r²SCAN, since our DFT code can't add it with our PAW files that hold 4f electrons in the core."], "caution": "The crystal's structure or ground state is in some doubt; see the notes after the results.", "structure": {"cell": {"a": 4.798, "c": 7.776}, "sites": [["Pr", "2a", 0, 0, 0], ["Ag", "2b", "1/3", "2/3", 0.199], ["Sn", "2b", "1/3", "2/3", 0.7795]], "relaxed_in": "r²SCAN", "starting_structure": "a calculated one from the Materials Project"}, "values": {"formation_energy_with_its_atom_put_in_its_element_eV": null, "element_as": null, "change_of_net_moment_without_4f_moments_muB": null}, "ground_state": {"method": "r²SCAN", "program": "our DFT code", "energy_above_hull_meV_per_atom": 0, "magnetic_order_without_4f_moments": "none"}, "notes_on_the_results": {"notes": ["Its energy isn't settled. It seems to shift the Fermi level of so small a supercell, which can make its energy far too high. In a supercell of 48 atoms that repeats every 9.6 Å, the calculation gave 3.65 eV for the vacancy, against double hcp Pr (space group P6_3/mmc). A lone vacancy's energy in this crystal may be very different, so nothing here counts as a value. A learned potential (PET-OMat) gave DFT its first guess.", "The remaining notes are on the crystal's structure and ground state.", "Learned potentials relaxed some other structures of this formula and put them higher, and DFT didn't calculate them, so one may still be lower."]}, "run_times": {"this_property": ["The learned potential PET-OMat, relaxations of a supercell with a vacancy (47 atoms, 1 defect position): 32 s on 16 vCPUs (AMD EPYC).", "Our DFT code, r²SCAN relaxation in a fixed cell, 2 runs (18 k-points, 4 steps): 35 s (48 atoms) and 48 s (47 atoms) on 16 vCPUs (AMD EPYC).", "Our DFT code, r²SCAN single point, 4 runs (47 atoms): from 24 s (18 k-points) to 2.1 min (144 k-points) on 16 vCPUs, summing to 4.9 min.", "Our DFT code, r²SCAN single point, 2 runs (6 atoms): 10 s (144 k-points) and 24 s (1,152 k-points) on 4 vCPUs (AMD EPYC).", "Together these used 1.9 vCPU-hours.", "Its runs, timed or not, include those on the perfect crystal, but not any shared ones behind its element's energy."]}}